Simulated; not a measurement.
{"material": "amorphous SiO₂/largely crystalline HfO₂ with an oxide layer of 75% Ce and 25% Dy", "family": "dipole layers between amorphous silica and largely crystalline hafnia", "design": {"dopant": "Ce", "codopant": "Dy", "share": 25}, "added_cations_1e14_per_cm2": {"Ce": 5.44, "Dy": 1.81}, "method": "Learned potentials made this structure. NEP89 quenched the two films, and PET-MAD relaxed them, and then, with every mass set to 25 u, melted the middle of the stack at 5000 K, held it at 3200 K for 4.5 ps, cooled it to 1400 K in 9 ps and then to 100 K, and relaxed it. r²SCAN in our DFT code at 500 eV (PAW, Γ point, dipole correction) then relaxed it for up to 12 steps, towards 0.12 eV/Å. Atoms tagged 0 stayed where the potentials put them, and those tagged 2 moved as one body. The undoped stacks' and crystalline oxides' values were calculated beforehand in our DFT code, with the same PAW files. A threshold shift is the vacuum step of a blank, which is the same stack with a layer of HfO₂, less this stack's. The learned potential is poor for open 4f shells, so it melted Y in place of Dy, and only the DFT relaxation tells the two apart. There Dy is trivalent, with its 4f electrons held in the core, so their levels are left out of the gap.", "check_against_measurements": "This method missed its check: for six elements, differences between mean shifts were 0.32 V off, where 0.25 was allowed and predicting no change gives 0.44. That supports a large change's direction, and not its size. The other quantities are unchecked. No measured shift was compared for Ce. Measured with Dy alone, in other stacks: about −0.25 V from a 1 nm cap, of which an unknown share reached the interface (Van Elshocht et al., Journal of Vacuum Science and Technology B 27, 209, 2009).", "limits": "There is no silicon channel, gate metal or fixed charge, and the layer was put at the interface by hand. The potentials have no explicit long-range electrostatics. PET-MAD's energies favour large dipoles more than r²SCAN's do, so it probably exaggerates differences between layers. The slab's free faces can set its gap. The melt's height is fixed by an assumed volume for each oxide, which the added thickness mostly repeats.", "note": "This is one small glass. Its step scatters from glass to glass by 0.6 to 1.2 V, depending on the layer, so only the mean of many is a prediction. A state's shares are as our DFT code divides it among the atoms, and another division would give other shares.", "caution": "Some of these results are doubtful; see the notes after them.", "zero_of_the_shifts": "The blank only adds HfO₂ to HfO₂, which should shift nothing, yet its vacuum step lies 0.26 ± 0.05 V from that of the stack with no layer, for an unknown cause. So the zero of these shifts is unsure by about that much, and those from the blank were mostly more negative than the measured ones.", "threshold_shift_of_all_cells_V": {"mean": -0.391, "standard_error": 0.057, "cells": 126, "mean_from_the_stack_with_no_layer": -0.13}, "r2SCAN": {"vacuum_step_hafnia_less_silica_eV": -1.597, "slab_gap_eV": 1.379, "highest_filled_state_shares": {"O": 0.92, "Si": 0.01, "Hf": 0.02, "Ce": 0.04, "Dy": 0.0}, "lowest_empty_state_shares": {"O": 0.04, "Si": 0.0, "Hf": 0.0, "Ce": 0.96, "Dy": 0.0}, "threshold_shift_V": 0.599, "largest_force_left_eV_per_angstrom": 0.091, "dopants": {"Ce": {"effective_coordination_number": 4.93, "oxygen_bond_angstrom": 2.211, "share_of_its_oxygens_on_Si": 0.33, "share_of_its_oxygens_on_Hf": 0.5}, "Dy": {"effective_coordination_number": 4.02, "oxygen_bond_angstrom": 2.181, "share_of_its_oxygens_on_Si": 0.89, "share_of_its_oxygens_on_Hf": 0.0}}, "Si_O_Si_bridges": 40, "oxygens_on_one_Si": 16, "O_O_bonds": 0}, "structure_from_the_learned_potentials": {"cell_angstrom": [10.5, 10.5, 30.0], "elements": "O O Si Si Si Si O Si O O O Si O O O O O O O O Si Si Si Si O O O O O O O Si O O O O O O Si O Si O O O Si Si Si Si O O Si Si Si O O O Si O O O O O O Si Si Si O O O O O O Hf O O O Hf O Hf O O Hf Hf O Hf O O O O Hf O Hf Hf O O O O O O O O O O O O O O O O Hf O O Hf Hf O Hf O O O O Hf Hf Hf O Hf Hf Hf Hf O O O O O O Hf O O O O Hf Hf O O Hf O O Ce Dy Ce Ce O O Dy O Ce O O O Ce O O Ce O O O O O", "tags": "01000011111001110101001001000010001001101101101111101111101100010011000011211122222122212221112211222121211111121222211212121221121122211211212111111111111111111111111", "positions_angstrom": [[1.488, 1.186, 7.224], [3.376, 1.249, 10.232], [5.208, 3.607, 6.568], [2.001, 6.512, 8.789], [0.108, 1.765, 7.918], [2.524, 10.424, 6.998], [8.572, 0.41, 10.886], [9.517, 9.34, 15.698], [1.932, 3.405, 10.462], [2.969, 2.664, 12.766], [1.537, 4.109, 16.192], [10.142, 4.735, 8.218], [2.964, 9.984, 8.517], [10.348, 9.61, 10.041], [4.818, 9.691, 10.56], [7.515, 1.698, 16.366], [0.076, 7.246, 5.424], [5.766, 10.329, 15.584], [6.92, 10.474, 6.436], [5.99, 9.309, 13.046], [5.449, 0.636, 6.77], [6.545, 5.991, 6.71], [3.728, 6.392, 11.171], [3.738, 6.014, 6.433], [5.057, 3.62, 8.184], [6.788, 3.792, 10.019], [7.717, 6.801, 5.954], [5.443, 2.107, 6.091], [2.614, 6.814, 5.6], [1.752, 9.341, 6.066], [2.45, 6.907, 10.288], [5.653, 4.68, 9.248], [9.348, 0.839, 7.409], [1.266, 7.563, 7.793], [8.25, 8.153, 10.941], [9.539, 5.99, 7.398], [3.376, 6.123, 8.018], [8.502, 7.107, 13.414], [8.15, 4.278, 10.687], [9.103, 8.836, 6.539], [4.631, 9.185, 12.13], [0.124, 1.679, 9.531], [10.342, 3.314, 7.438], [0.218, 9.696, 14.692], [4.072, 3.985, 12.669], [9.23, 7.217, 6.354], [3.124, 2.576, 11.042], [6.721, 10.097, 14.269], [4.78, 5.634, 10.227], [9.229, 4.549, 9.514], [10.234, 0.631, 10.706], [4.172, 0.146, 9.395], [0.175, 4.048, 15.357], [9.044, 3.305, 11.633], [7.781, 5.632, 11.514], [9.564, 5.216, 15.765], [8.805, 6.904, 11.841], [7.96, 9.428, 8.634], [0.365, 1.011, 12.142], [0.264, 3.886, 13.74], [6.523, 4.466, 6.142], [3.907, 4.44, 6.005], [3.986, 0.092, 6.251], [8.688, 9.434, 10.094], [1.427, 7.761, 6.176], [8.323, 10.082, 7.207], [7.005, 1.11, 13.67], [3.102, 5.297, 12.27], [5.176, 6.732, 6.243], [1.083, 5.178, 8.829], [6.45, 5.825, 8.36], [5.37, 0.556, 8.39], [7.746, 2.079, 20.52], [9.583, 2.89, 20.714], [7.469, 4.281, 22.753], [9.238, 5.584, 20.937], [9.473, 6.145, 17.548], [4.512, 6.235, 18.299], [7.47, 8.062, 24.132], [0.475, 6.816, 22.551], [3.97, 4.287, 22.763], [5.72, 5.398, 23.036], [3.968, 8.065, 24.138], [5.48, 0.192, 20.938], [5.72, 0.154, 23.045], [0.47, 4.286, 22.763], [9.219, 1.516, 24.525], [7.807, 3.632, 14.1], [2.219, 1.521, 24.532], [3.969, 2.817, 24.156], [5.72, 1.518, 24.523], [0.738, 7.684, 20.451], [7.395, 6.953, 20.442], [0.556, 9.508, 19.641], [2.22, 9.213, 24.569], [2.22, 3.966, 24.576], [7.618, 6.256, 18.488], [0.419, 6.469, 18.934], [9.216, 3.962, 24.574], [0.472, 9.54, 22.753], [3.962, 1.568, 22.569], [3.553, 1.16, 19.076], [2.218, 6.771, 24.516], [6.414, 4.572, 16.341], [7.468, 1.564, 22.567], [2.21, 0.945, 15.918], [4.414, 7.564, 12.0], [5.817, 5.539, 20.895], [9.156, 0.362, 20.898], [9.098, 2.278, 17.505], [7.761, 0.899, 18.868], [3.958, 6.816, 22.552], [6.242, 0.433, 17.467], [0.472, 8.063, 24.137], [5.722, 9.209, 24.564], [2.22, 0.159, 23.05], [7.47, 9.536, 22.746], [2.386, 0.297, 21.027], [5.608, 7.932, 20.052], [3.968, 9.54, 22.753], [4.051, 9.761, 19.974], [0.47, 2.816, 24.157], [3.805, 2.389, 20.552], [9.221, 6.766, 24.504], [0.596, 1.169, 20.462], [9.22, 5.397, 23.036], [2.219, 5.403, 23.041], [3.956, 6.273, 20.248], [10.075, 4.17, 18.222], [5.723, 3.963, 24.575], [5.842, 2.777, 20.424], [1.707, 2.906, 20.381], [5.718, 6.769, 24.503], [0.471, 1.568, 22.57], [7.47, 2.814, 24.153], [1.991, 5.649, 20.898], [7.783, 3.328, 18.775], [9.218, 9.207, 24.562], [8.984, 8.146, 20.112], [0.259, 4.437, 20.104], [9.221, 0.153, 23.046], [3.884, 2.942, 15.292], [7.468, 6.81, 22.549], [9.141, 9.826, 18.894], [9.554, 7.912, 16.575], [8.136, 9.508, 14.79], [5.884, 2.727, 15.179], [0.677, 4.551, 11.717], [8.982, 2.078, 13.498], [7.194, 5.779, 14.408], [10.293, 6.462, 11.509], [7.335, 9.134, 17.953], [1.82, 0.366, 13.848], [10.468, 1.349, 18.609], [5.902, 4.199, 18.499], [5.287, 4.445, 13.573], [3.4, 9.892, 12.857], [9.961, 2.582, 15.692], [2.757, 2.429, 17.012], [2.797, 8.048, 20.21], [4.716, 9.625, 18.065], [5.8, 7.718, 17.473], [6.238, 7.255, 15.46], [9.448, 10.417, 16.935], [4.558, 3.355, 11.214], [5.218, 2.236, 17.428], [3.862, 4.171, 19.552]]}, "structure_after_r2SCAN": {"cell_angstrom": [10.5, 10.5, 30.0], "elements": "O O Si Si Si Si O Si O O O Si O O O O O O O O Si Si Si Si O O O O O O O Si O O O O O O Si O Si O O O Si Si Si Si O O Si Si Si O O O Si O O O O O O Si Si Si O O O O O O Hf O O O Hf O Hf O O Hf Hf O Hf O O O O Hf O Hf Hf O O O O O O O O O O O O O O O O Hf O O Hf Hf O Hf O O O O Hf Hf Hf O Hf Hf Hf Hf O O O O O O Hf O O O O Hf Hf O O Hf O O Ce Dy Ce Ce O O Dy O Ce O O O Ce O O Ce O O O O O", "tags": "01000011111001110101001001000010001001101101101111101111101100010011000011211122222122212221112211222121211111121222211212121221121122211211212111111111111111111111111", "positions_angstrom": [[1.488, 1.186, 7.224], [3.379, 1.232, 10.241], [5.208, 3.607, 6.568], [2.001, 6.512, 8.789], [0.108, 1.765, 7.918], [2.524, 10.424, 6.998], [8.514, 0.442, 10.859], [9.448, 9.398, 15.582], [1.903, 3.394, 10.324], [2.853, 2.715, 12.658], [1.472, 4.261, 16.065], [10.142, 4.735, 8.218], [2.964, 9.984, 8.517], [10.314, 9.626, 10.09], [4.807, 9.661, 10.528], [7.427, 1.806, 16.222], [0.076, 7.246, 5.424], [5.714, 10.394, 15.48], [6.92, 10.474, 6.436], [5.97, 9.342, 12.97], [5.449, 0.636, 6.77], [6.545, 5.991, 6.71], [3.712, 6.416, 11.136], [3.738, 6.014, 6.433], [5.057, 3.62, 8.184], [6.78, 3.803, 10.035], [7.717, 6.801, 5.954], [5.443, 2.107, 6.091], [2.614, 6.814, 5.6], [1.752, 9.341, 6.066], [2.443, 6.961, 10.269], [5.653, 4.68, 9.248], [9.348, 0.839, 7.409], [1.266, 7.563, 7.793], [8.205, 8.176, 10.938], [9.539, 5.99, 7.398], [3.376, 6.123, 8.018], [8.519, 7.155, 13.39], [8.143, 4.301, 10.682], [9.103, 8.836, 6.539], [4.604, 9.178, 12.088], [0.094, 1.681, 9.53], [10.342, 3.314, 7.438], [0.189, 9.614, 14.595], [3.966, 4.007, 12.597], [9.23, 7.217, 6.354], [3.08, 2.593, 10.954], [6.668, 10.186, 14.16], [4.78, 5.654, 10.217], [9.23, 4.572, 9.518], [10.174, 0.658, 10.709], [4.172, 0.146, 9.395], [0.107, 4.189, 15.244], [9.031, 3.31, 11.603], [7.786, 5.656, 11.517], [9.476, 5.335, 15.654], [8.812, 6.944, 11.817], [7.96, 9.428, 8.634], [0.28, 1.056, 12.153], [0.19, 4.015, 13.634], [6.523, 4.466, 6.142], [3.907, 4.44, 6.005], [3.986, 0.092, 6.251], [8.653, 9.455, 10.1], [1.427, 7.761, 6.176], [8.323, 10.082, 7.207], [6.903, 1.199, 13.549], [3.017, 5.325, 12.193], [5.176, 6.732, 6.243], [1.083, 5.178, 8.829], [6.45, 5.825, 8.36], [5.37, 0.556, 8.39], [7.61, 2.208, 20.347], [9.448, 3.0, 20.542], [7.325, 4.408, 22.565], [9.11, 5.706, 20.754], [9.318, 6.238, 17.448], [4.395, 6.362, 18.126], [7.326, 8.188, 23.944], [0.331, 6.942, 22.362], [3.826, 4.413, 22.574], [5.576, 5.524, 22.848], [3.824, 8.191, 23.949], [5.33, 0.325, 20.738], [5.576, 0.28, 22.856], [0.326, 4.412, 22.574], [9.076, 1.642, 24.336], [7.725, 3.705, 13.994], [2.075, 1.647, 24.344], [3.826, 2.943, 23.968], [5.576, 1.644, 24.334], [0.587, 7.795, 20.278], [7.214, 7.109, 20.254], [0.419, 9.624, 19.462], [2.076, 9.34, 24.38], [2.076, 4.092, 24.387], [7.423, 6.383, 18.315], [0.294, 6.582, 18.766], [9.072, 4.088, 24.386], [0.329, 9.666, 22.564], [3.818, 1.694, 22.381], [3.406, 1.294, 18.882], [2.074, 6.897, 24.327], [6.302, 4.694, 16.158], [7.324, 1.69, 22.379], [2.051, 0.916, 15.819], [4.408, 7.553, 12.004], [5.682, 5.665, 20.694], [9.02, 0.474, 20.709], [8.989, 2.425, 17.389], [7.695, 1.041, 18.681], [3.814, 6.942, 22.363], [6.136, 0.563, 17.355], [0.328, 8.19, 23.949], [5.578, 9.336, 24.376], [2.076, 0.286, 22.862], [7.326, 9.662, 22.558], [2.262, 0.411, 20.838], [5.422, 8.074, 19.903], [3.824, 9.667, 22.564], [3.9, 9.866, 19.798], [0.326, 2.943, 23.968], [3.671, 2.502, 20.379], [9.077, 6.892, 24.316], [0.463, 1.27, 20.273], [9.076, 5.523, 22.848], [2.075, 5.53, 22.853], [3.806, 6.395, 20.062], [9.952, 4.279, 18.076], [5.579, 4.089, 24.386], [5.703, 2.898, 20.253], [1.58, 3.021, 20.227], [5.574, 6.895, 24.314], [0.328, 1.694, 22.381], [7.326, 2.941, 23.964], [1.849, 5.772, 20.724], [7.653, 3.472, 18.633], [9.074, 9.333, 24.374], [8.854, 8.236, 19.933], [0.141, 4.547, 19.964], [9.077, 0.28, 22.857], [3.739, 2.847, 15.097], [7.324, 6.936, 22.36], [9.018, 9.912, 18.71], [9.392, 8.012, 16.507], [8.11, 9.64, 14.635], [5.777, 2.797, 15.042], [0.664, 4.571, 11.603], [8.917, 2.142, 13.475], [7.114, 5.848, 14.279], [10.289, 6.504, 11.446], [7.181, 9.262, 17.839], [1.755, 0.317, 13.773], [10.419, 1.518, 18.416], [5.75, 4.336, 18.338], [5.172, 4.497, 13.497], [3.37, 9.877, 12.81], [9.906, 2.714, 15.585], [2.606, 2.459, 16.854], [2.644, 8.161, 20.009], [4.587, 9.759, 17.895], [5.632, 7.866, 17.239], [6.184, 7.394, 15.29], [9.375, 10.516, 16.778], [4.504, 3.383, 11.157], [5.108, 2.368, 17.273], [3.721, 4.296, 19.388]]}, "notes_on_the_results": {"known_limit": "Where our DFT code holds a lanthanide's 4f shell in the core, it uses pslibrary's PAW files with an added f projector. That projector was set by agreement with VASP, so a repeat in VASP isn't wholly independent. "}, "run_times": ["melt and quench of 2 cells with the learned potential PET-MAD, 64 runs (167 atoms): 2,269 to 6,037 s each on 4 vCPUs (AMD EPYC, Intel Xeon).", "r²SCAN relaxation in our DFT code, 127 runs (167 atoms): 453 to 4,989 s each on 16 vCPUs (AMD EPYC, Intel Xeon).", "HSE06 single point in our DFT code, 4 runs (167 atoms): 740 to 1,771 s each on 16 vCPUs (Intel Xeon).", "r²SCAN relaxation in our DFT code, with no result as it passed its time limit: 21,604 s on 16 vCPUs (Intel Xeon)."]}